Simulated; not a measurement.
{"property": "how strain changes a point defect's energies", "host": "bcc Ta", "formula": "Ta", "defect": "Sc on a site of Ta", "symbol": "Sc_Ta", "method": "Plane-wave PAW DFT, in a supercell of 128 sites with 6×6×6 k-points, Methfessel–Paxton smearing of 0.2 eV and the defect's own symmetry, at 0 K and without vibrations, dispersion or spin–orbit coupling. It started on that site and was rattled and relaxed, and no other site was searched. PBEsol relaxed the atoms to 0.005 eV/Å without strain, and to 0.01 at each strain of the series. r²SCAN and RPBE each moved the atoms again, without strain. Each method has its own lattice and elastic constants, and its cutoff's middle is 390 eV in PBEsol, 450 eV in r²SCAN and 390 eV in RPBE. Each relaxed cell was searched for lower electronic states of that symmetry. A strained one starts from the unstrained structure and magnetic order, so another form may come lower under strain. Dipoles come from the stress less the perfect supercell's, averaged over the defect's own symmetry.", "known_error": "On about 4×4×4 k-points the main method (PBEsol, or RPBE in Fe, Co and Ni) missed 63 measured volumes of solutes and vacancies in elemental metals by just over 25% of their mean size on average, with every clear sign right, which narrowly fails a mark that was set beforehand. It was worst in iron and for both vacancies that were checked, whose contractions came out about twice the measured ones. No compound was checked. The series' departures from straight lines depend on the k-mesh, and are unsure.", "definitions": "Strain and stress are positive in tension. The conventional cell's a lies along x and its b in the plane of x and y, and tensors are listed as xx, yy, zz, yz, xz and xy. The elastic dipole is minus the formation energy's slope in the strain, with the atoms' chemical potentials fixed. The relaxation volume is that energy's slope in the pressure, where 1 Å³ is 6.24 meV/GPa. It's the crystal's change of volume at a fixed number of sites. An atom's listed neighbours are only its nearest, and may leave out bonds that are over about a tenth longer. Under biaxial strain the crystal is a film on the named plane with a free face, and under uniaxial stress a bar along the named direction with free sides, both by linear elasticity.", "notes": [], "host_crystal": {"space_group": "Im-3m", "a_b_c_Å": {"PBEsol": [3.281, 3.281, 3.281], "r²SCAN": [3.304, 3.304, 3.304], "RPBE": [3.339, 3.339, 3.339]}, "volume_per_atom_Å3": {"PBEsol": 17.65, "r²SCAN": 18.04, "RPBE": 18.61}, "bulk_modulus_GPa": {"PBEsol": 206, "r²SCAN": 201, "RPBE": 186}, "elastic_constants_in_PBEsol_GPa": {"C11": 286, "C12": 166, "C44": 77}}, "structure_in_PBEsol": {"point_group_within_0.04_Å": "m-3m", "in_words": "One Sc has 8 Ta at 2.90 Å, and lies on a site of Ta, which in the perfect crystal has 8 neighbours at a mean 2.84 Å.", "nearest_atoms_Å": ["Sc 0.00 0.00 0.00", "Ta 1.68 1.68 -1.68", "Ta -1.68 -1.68 1.68", "Ta -1.68 -1.68 -1.68", "Ta -1.68 1.68 -1.68", "Ta 1.68 1.68 1.68", "Ta 1.68 -1.68 -1.68", "Ta 1.68 -1.68 1.68", "Ta -1.68 1.68 1.68"]}, "Bader_charges_and_volumes_in_PBEsol": "Sc +1.18 e and 11.1 Å³", "elastic_dipole_eV": {"PBEsol": [4.0, 4.0, 4.0, 0.0, 0.0, 0.0], "r²SCAN": [4.6, 4.6, 4.6, 0.0, 0.0, 0.0], "RPBE": [4.4, 4.4, 4.4, 0.0, 0.0, 0.0]}, "relaxation_volume_Å3": {"PBEsol": 3.1, "r²SCAN": 3.6, "RPBE": 3.8}, "slopes_of_the_formation_energy": {"meV_per_%_of_biaxial_strain": {"(1 1 0)": {"PBEsol": -39, "r²SCAN": -44, "RPBE": -44}}, "meV_per_%_of_strain_under_uniaxial_stress": {"[1 0 0]": {"PBEsol": -11, "r²SCAN": -11, "RPBE": -11}}}, "agreement_of_the_methods": "Each of the defect's volumes and slopes has 3 methods. Of the 3 that aren't close to zero, they agree on every sign, and their range is a median 12% of the largest size.", "series_in_PBEsol": {"hydrostatic_pressure": {"volume_change_%": [-1.5, 0.0, 1.5], "pressure_GPa": [3.18, 0.0, -3.0], "defect": {"change_in_formation_energy_meV": [58, 0, -62], "mean_distance_from_Sc_to_its_8_nearest_Ta_Å": [2.885, 2.904, 2.923]}}, "biaxial_strain_on_(1 1 0)": {"strain_%": [-2.0, -1.0, 0.0, 1.0, 2.0], "stress_GPa": [-6.45, -3.11, 0.0, 2.81, 5.25], "volume_change_per_unit_strain": 0.96, "defect": {"change_in_formation_energy_meV": [57, 33, 0, -43, -93], "mean_distance_from_Sc_to_its_8_nearest_Ta_Å": [2.878, 2.891, 2.904, 2.917, 2.93]}}, "uniaxial_stress_along_[1 0 0]": {"strain_%": [-1.0, 0.0, 1.0], "stress_GPa": [-1.66, 0.0, 1.61], "volume_change_per_unit_strain": 0.26, "defect": {"change_in_formation_energy_meV": [9, 0, -12], "mean_distance_from_Sc_to_its_8_nearest_Ta_Å": [2.9, 2.904, 2.907]}}}, "run_times": ["PBEsol relaxation, in the DFT code (128 atoms): 240 s on 32 vCPUs (Intel Xeon).", "PBEsol relaxation and search for lower states of the perfect supercell, in the DFT code (128 atoms): 123 s on 32 vCPUs (AMD EPYC).", "PBEsol relaxation and search for lower states, in the DFT code (128 atoms): 627 s on 32 vCPUs (AMD EPYC).", "PBEsol relaxations and searches for lower states under strain of the perfect supercell, in the DFT code, 3 runs (128 atoms): 315 to 1,614 s each on 32 vCPUs (AMD EPYC).", "PBEsol relaxations and searches for lower states under strain, in the DFT code, 3 runs (128 atoms): 1,143 to 4,880 s each on 32 vCPUs (AMD EPYC, Intel Xeon).", "r²SCAN relaxation and search for lower states of the perfect supercell, in the DFT code (128 atoms): 304 s on 32 vCPUs (AMD EPYC).", "r²SCAN relaxation and search for lower states, in the DFT code (128 atoms): 887 s on 32 vCPUs (Intel Xeon).", "RPBE relaxation and search for lower states of the perfect supercell, in the DFT code (128 atoms): 116 s on 32 vCPUs (AMD EPYC).", "RPBE relaxation and search for lower states, in the DFT code (128 atoms): 612 s on 32 vCPUs (AMD EPYC)."]}